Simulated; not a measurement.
{"formula": "Ca2VWO6", "space_group": "P2_1/c", "property": "band gap", "method": {"name": "HSE06, without phonons or spin–orbit coupling, but for the values that name the coupling", "program": "dft", "known_error": "In our tests on seven magnetic oxides of Ti or V, HSE06's gap was 0.9 to 2.2 eV wider than the measured one."}, "notes": ["HSE06 can hold up moments and open a false gap in a compound that is really a metal, as many with one d electron or a mixed valence are.", "That is with the moments along c, and is only an estimate, since a magnet's band edges may be other states in the two methods.", "Coordinates of k are in the reciprocal axes of the conventional cell.", "The remaining notes are on the crystal's structure and ground state.", "r²SCAN+U can choose the wrong magnetic order, or give one to a crystal that really has none."], "caution": "The crystal's structure or ground state is in some doubt; see the notes after the results.", "structure": {"cell": {"a": 5.411, "b": 5.575, "c": 9.422, "beta": 124.83}, "sites": [["Ca", "4e", 0.2368, 0.0518, 0.7482], ["V", "2a", 0, 0, 0], ["W", "2d", 0.5, 0, 0.5], ["O", "4e", 0.1685, 0.1943, 0.4571], ["O", "4e", 0.2606, 0.7151, 0.4518], ["O", "4e", 0.3469, 0.0274, 0.259]], "relaxed_in": "r²SCAN+U (U = 1 eV on V and 3 eV on W)", "starting_structure": "a calculated one from the Materials Project"}, "values": {"band_gap_eV": 1.29, "gap_type": "indirect", "valence_top_at": "zone-boundary point k = (0.5, 0, 0)", "conduction_bottom_at": "Γ", "least_direct_gap_eV": 1.49, "least_direct_gap_at": "zone-boundary point k = (0, 0, 0.5)", "band_gap_with_spin_orbit_eV": 1.2, "sizes_of_the_largest_moments_within_atomic_spheres_μB": {"V": 2.03}}, "ground_state": {"method": "r²SCAN+U", "program": "dft", "energy_above_hull_meV_per_atom": 2, "band_gap_eV": 0.9, "band_gap_with_spin_orbit_eV": 0.81, "magnetic_order": "antiferromagnetic"}, "notes_on_the_results": {"notes": ["The gap with spin–orbit coupling is HSE06's, less the 0.09 eV that the coupling takes from the gap in r²SCAN+U on this structure.", "The remaining notes are on the crystal's structure and ground state.", "The lowest calculated mixture of competing phases rests on the fitted energy of W, with which that metal's compounds are usually off by 0.1 eV for each of its atoms, and seldom by over 0.3. Alloys and other metal-rich compounds of W are left out in r²SCAN+U, and one of them might lower the mixture."]}, "run_times": {"this_property": ["HSE06 single point with band energies (20 atoms, 36 k-points, bands at 7 k-points, spin-polarised): 81 s on 16 vCPUs (AMD EPYC).", "PBEsol+U single point (20 atoms, 12 k-points, spin-polarised): 12 s on 4 vCPUs (AMD EPYC).", "HSE06 single point (20 atoms, 36 k-points, spin-polarised): 4.4 min on 16 vCPUs (AMD EPYC).", "Together these used 92 vCPU-minutes."]}}